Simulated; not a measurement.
{"formula": "Zr4Ru2In5", "space_group": "P2/m", "property": "Mössbauer parameters", "of": {"nucleus": "99Ru"}, "method": {"name": "r²SCAN", "program": "dft", "known_error": "In our tests its isomer shifts missed 11 measured ones by 0.06 mm/s on average, of a range of 1.9."}, "notes": ["The parameters are for atoms at rest. Velocities are for the γ ray of 89.4 keV. The coupling is eQVzz, for the excited level's tabulated quadrupole moment Q of +231 mb (Stone, IAEA, INDC(NDS)-0833, 2021).", "The isomer shift is against Ru metal, from the density at the nucleus by a straight line that is fitted to the measured shifts of 11 sites. Four of those are complex ions, which we calculated in salts of our own choice. We haven't compared this nucleus's calculated couplings with measured ones.", "Spin–orbit coupling is left out, which can move the gradients at and beside In. In our tests it moved some heavy elements' by next to nothing, and Bi's in Bi₂Se₃ by over half."], "structure": {"cell": {"a": 7.627, "b": 3.271, "c": 9.381, "beta": 94.06}, "sites": [["Zr", "2m", 0.2913, 0, 0.5605], ["Zr", "2m", 0.316, 0, 0.1469], ["Ru", "2n", 0.4177, 0.5, 0.3576], ["In", "1b", 0, 0.5, 0], ["In", "2n", 0.0382, 0.5, 0.3297], ["In", "2n", 0.3387, 0.5, 0.8579]], "relaxed_in": "r²SCAN", "starting_structure": "a calculated one, made by putting other elements into a structure from the Materials Project or the Crystallography Open Database and relaxing it with the learned potential PET-OMat"}, "values": {"sites": {"Ru": {"isomer_shift_mm_per_s": 0.01, "quadrupole_coupling_mm_per_s": 0.69, "Vzz_1e21_V_per_m2": 8.86, "asymmetry": 0.26, "Vzz_axis": "along b"}}}, "ground_state": {"method": "r²SCAN", "program": "dft", "energy_above_hull_meV_per_atom": 23, "magnetic_order": "none"}, "notes_on_the_results": {"notes": ["By Löwdin's projections, Ru's d orbitals hold 7.39 electrons, and dxy + dx²−y² − (dxz + dyz)/2 − dz² is +0.11, with z along the axis of Vzz. These counts move charge from anions to cations, so they compare only between sites with like neighbours, and to about 0.03 electron. A positive imbalance makes Vzz more positive, but uneven p orbitals, which aren't counted, often outweigh it."]}, "run_times": {"this_property": ["r²SCAN single point with electric field gradients, 2 runs (11 atoms): 13 s (400 k-points) and 15 s (780 k-points) on 16 vCPUs (AMD EPYC).", "r²SCAN single point (11 atoms, 400 k-points): 21 s on 16 vCPUs (AMD EPYC).", "Together these used 13 vCPU-minutes."]}}